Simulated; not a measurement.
{"formula": "CuAuAl4", "space_group": "P4/mmm", "property": "optical response and colour of a metal", "method": {"name": "r²SCAN", "program": "dft", "known_error": "In our tests on 21 metals, its reflectance near 633 nm missed the measured one by 4 percentage points in the median, but by 19 to 28 in copper, TiN and AuAl₂, and in an earlier test by 38 in VN."}, "notes": ["The spectrum is that of independent particles, without local fields or spin–orbit coupling. The free electrons' damping isn't calculated, but taken as 0.1 eV. The transitions between bands are smeared by 0.1 eV, and their lifetimes, which would smooth peaks and dips, are left out.", "A reflectance is a flat surface's at normal incidence, and the colour is that of its mirror reflection in daylight. They and ε are means over polarisations. The film is free-standing and has that mean ε, and the sunlight is AM1.5G. The sphere is far smaller than the wavelength, and a value for a range is a mean over photon energy. The dip is the lowest clear local minimum from 390 to 750 nm, and its place is only rough.", "The lowest plasmon is taken as the first energy at which ε₁ rises through zero with an ε₂ under 2, or under 5 if that zero is sharp. The strongest peak of energy loss can lie far higher. Over 8 eV ε₁ often grazes zero, so the plasmon can be many eV wide, and another zero could have counted. Its energy hasn't been tested against measurement."], "values": {"unscreened_plasma_energy_of_free_electrons_eV": 7.02, "least_unscreened_plasma_energy_over_polarisations_eV": 6.27, "polarisation_of_plasmon_and_onset": "across c", "lowest_plasmon_eV": 16.17, "interband_onset_eV": null, "reflectance_percent": {"450 nm": 53, "550 nm": 32, "633 nm": 37, "650 nm": 46}, "permittivity_at_633_nm": {"ε1": -1.1, "ε2": 4.9}, "dip_in_reflectance": {"wavelength_nm": 590, "reflectance_percent": 27}, "interband_ε2": {"0.5 eV": 60, "0.75 eV": 44, "1 eV": 18, "1.25 eV": 7.6, "1.5 eV": 4.5, "2 eV": 4.5, "3 eV": 26, "5 eV": 5.4}, "plasmonic_quality_−ε1/ε2_at_633_nm": 0.21, "colour_CIELAB": {"L*": 65, "a*": 6, "b*": -21, "C*": 22}, "sunlight_absorbed_by_an_opaque_piece_percent": 32, "daylight_through_a_10_nm_film_percent": 46, "width_of_hyperbolic_range_eV": 0.0, "absorption_of_a_small_sphere_in_water_um2_per_um3": {"400 to 700 nm": 16, "700 to 1350 nm": 4.8}, "mean_interband_ε2_from_800_to_2500_nm": 25}, "structure": {"cell": {"a": 4.121, "c": 5.977}, "sites": [["Cu", "1a", 0, 0, 0], ["Au", "1d", 0.5, 0.5, 0.5], ["Al", "4i", 0, 0.5, 0.2333]], "relaxed_in": "r²SCAN", "starting_structure": "a calculated one from the Alexandria database"}, "ground_state": {"method": "r²SCAN", "program": "dft", "energy_above_hull_meV_per_atom": 5, "magnetic_order": "none"}, "notes_on_the_results": {"notes": ["The free electrons' plasma energy is 7.02 eV (7.4 across c and 6.3 along c). The plasmon is given for light polarised across c, where the crystal conducts best. That polarisation's ε₁ first rises through zero at 1.96 eV, but with an ε₂ of 5.1 that is too damped to count as a plasmon. The lowest zero that is sharp, or has little loss, is the plasmon at 16.17 eV. By axis, the lowest plasmons are: none under 8 eV (a zero at 1.96 eV is too damped) across c and 2.05 eV along c.", "Up to 8 eV, the mean ε₂ of the transitions between bands has a local peak of 26 at 3.0 eV. For light polarised across c, the ε₂ of the transitions between bands is already over 1 at 0.3 eV, the lowest energy that is looked at, so no onset is given. A clear window, in which it stays under 1 just above the plasmon, is looked for only where the plasmon lies under 5 eV.", "At 633 nm, by axis, ε is −0.18 + 5.0i across c and −2.8 + 4.7i along c. Depending on the polarisation, it reflects 32% across c and 47% along c, a contrast of 16 points by the unrounded values.", "Between 0.5 and 5 eV, a small sphere of it in water absorbs with its most prominent peak at 1.88 eV, where its cross-section for each volume is 40 μm² per μm³ and ε is −2.5 + 4.7i for the polarisation that absorbs most. By 5 eV that cross-section has risen further, to 87. The sphere's plasmon needs ε₁ near −3.5 and a small ε₂.", "From 1.97 eV to 2.05 eV, ε₁ is negative for one polarisation and positive for another, and that is the widest of several such stretches. But to count as hyperbolic it has to be larger in size than ε₂ in both, and no such range is 0.05 eV wide. Within that stretch it comes nearest at 2.01 eV, where ε is 1.3 + 5.3i across c and −1.3 + 4.7i along c."]}, "run_times": {"this_property": ["r²SCAN single point with independent-particle optics (6 atoms, 576 k-points, 57 bands, k·p interpolation between the k-points): 36 s on 4 vCPUs (AMD EPYC)."]}}